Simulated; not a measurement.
{"material": "amorphous Sn₄₅Ga₃₇In₁₈ oxide", "family": "amorphous oxide semiconductors", "design": {"base": "Sn", "second": "In", "second_percent": 18, "third": "Ga", "third_percent": 37, "fourth": null, "fourth_percent": 0}, "nominal_atomic_percent": {"Ga": 13.58, "In": 6.61, "O": 63.3, "Sn": 16.51}, "method": "One cell of this glass, which learned potentials quenched from the melt and DFT then relaxed. One cell's values scatter about the glass's. Springs kept the hot anions from pairing. So fast a quench leaves more disorder than a real glass has, and the composition may really crystallise or unmix. VASP then calculated the cells in r²SCAN+rVV10 at one k-point, without spin. A cell counts as relaxed if no force is over 0.15 eV/Å. A learned potential proposes how the ions follow a strain or a field, and directions in which it slides are pinned. That can leave one cell's modulus a fifth too high. The moduli are Voigt's averages, an upper bound. Neighbours are counted within 1.32 times the cation's usual distance to its three nearest anions, and their means are over the cations. The mean bond length averages each kind of bond's median. The formation energy is from the elements' crystals and molecules, whose runs had their own cutoff and k-meshes, with no correction. The electrons' responses are plain r²SCAN's. The spectrum is of independent electrons on a finer mesh, with the empty bands raised by HSE06's shift. Tauc's line is fitted where α is 30,000 to 200,000 per cm, and no gap is given where it ends well below the cells' lowest transitions. The index is at 633 nm, from ε∞ in a finite field, with that spectrum's dispersion.", "check_against_measurements": {"summary": "Against measurements on dense films and bulk glasses of oxides and oxynitrides, this method's mean error, and its root-mean-square error in a change, were: density 1% low and 5% (45 cases); Young's modulus 18% low and 21% (29 cases); index 1% high and 3% (34 cases); dielectric constant κ 3% low and 37% (76 cases); Tauc gap 13% low and 23% (31 cases, and 1 with no value). Over amorphous materials of all sorts, they were 1% high and 2% for 50 bond lengths, and 1% high and 13% for 53 coordination numbers. No formation energy or thermal conductivity was compared.", "properties": {"density": {"bar": "met", "least_change_taken_as_resolved": "12%"}, "Young's modulus": {"bar": "missed, with an error in a change of 21% (23% among films), against a bar of 11% and 64% for predicting no change", "least_change_taken_as_resolved": "26%"}, "refractive index": {"bar": "missed, with an error in a change of 4.1% among films, against a bar of 3.5% and 19% for predicting no change", "least_change_taken_as_resolved": "7%"}, "dielectric constant κ": {"bar": "missed, with an error in a change of 37% (45% among films), against a bar of 15% and 90% for predicting no change", "least_change_taken_as_resolved": "57%"}, "mean bond length": {"bar": "missed, with an error in a change of 2.7% among films, against a bar of 2% and 22% for predicting no change", "least_change_taken_as_resolved": "4%"}, "mean coordination number": {"bar": "missed, with an error in a change of 13% (15% among films), against a bar of 10% and 69% for predicting no change", "least_change_taken_as_resolved": "17%"}}}, "atoms_in_the_cell": {"Ga": 13, "In": 7, "O": 62, "Sn": 16}, "density_g_per_cm3": 6.004, "youngs_modulus_gpa": 94.901, "mean_coordination": 5.222, "mean_bond_length_angstrom": 2.021, "formation_energy_ev_per_atom": -1.816, "bulk_modulus_gpa": 103.825, "shear_modulus_gpa": 35.21, "failures": [], "structure_from_the_learned_potential": {"cubic_cell_side_angstrom": 10.857, "positions_angstrom": {"Ga": [[9.486, 1.985, 9.114], [7.456, 3.264, 3.402], [2.898, 8.607, 5.921], [9.952, 4.687, 8.162], [8.538, 8.672, 6.924], [6.775, 5.408, 8.761], [0.668, 7.225, 1.844], [9.576, 1.561, 1.291], [10.128, 9.963, 9.469], [3.604, 6.001, 2.347], [6.599, 3.201, 0.204], [7.386, 2.225, 6.537], [4.931, 5.618, 5.957]], "In": [[0.951, 4.27, 0.169], [10.698, 2.451, 5.885], [3.968, 1.155, 1.232], [3.187, 3.605, 7.965], [8.624, 8.905, 1.423], [4.116, 2.981, 4.372], [7.216, 6.001, 1.883]], "O": [[8.202, 2.038, 0.024], [3.716, 0.991, 5.097], [0.149, 0.979, 4.341], [5.868, 4.285, 9.832], [1.44, 3.248, 4.59], [2.043, 0.222, 2.184], [6.047, 0.965, 6.21], [7.601, 2.386, 8.37], [8.557, 5.744, 8.819], [6.812, 8.799, 7.399], [2.311, 7.404, 9.526], [2.02, 8.472, 1.223], [4.105, 7.768, 3.083], [5.797, 2.138, 3.395], [5.623, 1.648, 0.083], [10.139, 3.649, 9.662], [3.377, 6.736, 6.068], [5.86, 6.88, 9.371], [2.802, 5.367, 0.658], [4.64, 10.447, 2.529], [10.28, 8.757, 0.04], [3.621, 5.516, 8.558], [5.143, 6.138, 1.268], [3.005, 1.551, 7.83], [2.934, 0.319, 10.465], [3.142, 2.644, 2.455], [9.614, 9.577, 5.519], [6.867, 3.979, 1.77], [7.254, 7.924, 2.662], [9.435, 4.132, 6.517], [1.823, 8.981, 4.439], [0.129, 1.852, 7.854], [3.764, 5.015, 3.995], [0.214, 2.749, 1.607], [2.157, 3.077, 9.806], [7.186, 9.756, 10.611], [0.249, 5.987, 8.754], [8.795, 0.203, 8.778], [1.809, 6.243, 2.943], [1.089, 10.099, 8.974], [8.837, 1.398, 5.78], [1.682, 4.695, 6.821], [7.081, 3.547, 5.263], [8.84, 7.199, 5.809], [8.286, 5.05, 3.54], [6.117, 6.39, 4.712], [10.602, 0.97, 10.449], [3.448, 9.459, 7.452], [7.18, 10.153, 4.073], [4.732, 9.398, 5.113], [5.457, 10.789, 8.748], [4.382, 8.584, 10.458], [1.165, 7.982, 6.637], [9.412, 10.686, 2.118], [10.3, 8.074, 2.923], [8.191, 7.064, 0.389], [0.088, 5.991, 4.977], [9.542, 8.444, 8.46], [8.717, 2.006, 3.01], [10.8, 6.055, 0.619], [4.391, 3.855, 6.267], [6.541, 5.488, 6.972]], "Sn": [[1.86, 5.255, 4.781], [2.898, 9.381, 2.817], [5.509, 0.359, 4.259], [1.929, 6.508, 7.771], [6.003, 8.841, 9.217], [1.512, 1.244, 9.275], [4.338, 0.305, 7.052], [2.483, 9.237, 10.192], [10.709, 7.951, 4.932], [9.724, 7.001, 9.953], [7.032, 0.736, 9.708], [4.135, 6.357, 10.347], [9.068, 0.237, 4.134], [5.886, 8.222, 3.99], [8.01, 5.411, 5.488], [1.346, 1.888, 3.024]]}}, "structure_relaxed_by_dft": {"cubic_cell_side_angstrom": 10.837, "positions_angstrom": {"Ga": [[9.465, 1.988, 9.1], [7.438, 3.26, 3.39], [2.89, 8.59, 5.921], [9.942, 4.667, 8.143], [8.517, 8.676, 6.911], [6.759, 5.387, 8.736], [0.666, 7.224, 1.835], [9.556, 1.552, 1.288], [10.114, 9.953, 9.458], [3.605, 5.992, 2.346], [6.575, 3.199, 0.197], [7.369, 2.236, 6.528], [4.923, 5.593, 5.921]], "In": [[0.952, 4.268, 0.171], [10.691, 2.447, 5.878], [3.959, 1.162, 1.233], [3.193, 3.587, 7.959], [8.616, 8.89, 1.421], [4.097, 2.966, 4.366], [7.216, 5.993, 1.877]], "O": [[8.185, 2.04, 0.029], [3.693, 0.971, 5.08], [0.161, 0.971, 4.337], [5.81, 4.277, 9.807], [1.436, 3.253, 4.572], [2.037, 0.225, 2.183], [6.031, 0.97, 6.196], [7.576, 2.41, 8.364], [8.543, 5.724, 8.803], [6.784, 8.794, 7.385], [2.307, 7.383, 9.512], [2.024, 8.46, 1.214], [4.099, 7.758, 3.09], [5.777, 2.126, 3.377], [5.609, 1.635, 0.084], [10.122, 3.646, 9.663], [3.362, 6.714, 6.051], [5.85, 6.868, 9.344], [2.796, 5.356, 0.661], [4.632, 10.426, 2.526], [10.285, 8.734, 0.048], [3.612, 5.502, 8.542], [5.146, 6.139, 1.268], [3.0, 1.533, 7.812], [2.931, 0.317, 10.448], [3.132, 2.657, 2.444], [9.597, 9.574, 5.515], [6.835, 3.978, 1.765], [7.238, 7.919, 2.645], [9.412, 4.117, 6.494], [1.813, 8.965, 4.433], [0.13, 1.859, 7.843], [3.776, 5.006, 4.0], [0.211, 2.743, 1.593], [2.156, 3.067, 9.796], [7.189, 9.741, 10.597], [0.255, 5.972, 8.745], [8.767, 0.204, 8.743], [1.806, 6.237, 2.948], [1.091, 10.079, 8.932], [8.825, 1.406, 5.772], [1.671, 4.67, 6.813], [7.053, 3.55, 5.241], [8.815, 7.197, 5.796], [8.299, 5.043, 3.525], [6.118, 6.379, 4.684], [10.583, 0.948, 10.428], [3.454, 9.421, 7.472], [7.176, 10.134, 4.078], [4.724, 9.374, 5.126], [5.451, 10.775, 8.73], [4.378, 8.574, 10.444], [1.153, 7.964, 6.636], [9.41, 10.661, 2.117], [10.27, 8.066, 2.924], [8.165, 7.057, 0.371], [0.08, 5.985, 4.976], [9.515, 8.43, 8.453], [8.706, 2.003, 3.007], [10.773, 6.04, 0.622], [4.387, 3.825, 6.262], [6.53, 5.477, 6.946]], "Sn": [[1.856, 5.254, 4.779], [2.887, 9.364, 2.81], [5.499, 0.355, 4.251], [1.926, 6.487, 7.76], [5.996, 8.826, 9.212], [1.516, 1.238, 9.255], [4.331, 0.288, 7.037], [2.482, 9.218, 10.158], [10.687, 7.944, 4.928], [9.709, 6.984, 9.933], [7.02, 0.737, 9.691], [4.137, 6.335, 10.33], [9.06, 0.24, 4.13], [5.881, 8.212, 3.979], [8.004, 5.405, 5.469], [1.34, 1.893, 3.013]]}}, "run_times": ["melt and quench on the learned potential PET-MAD-S 1.6 (with VASP's single points, to correct its pressure), 6 runs (98 to 101 atoms): 3,028 to 5,081 s each on 16 vCPUs (AMD EPYC).", "r²SCAN+rVV10 relaxation in VASP, 6 runs (98 to 101 atoms): 879 to 4,863 s each on 16 vCPUs (AMD EPYC, Intel Xeon).", "r²SCAN response to a field in VASP, 4 runs (98 to 101 atoms): 2,150 to 3,026 s each on 16 vCPUs (AMD EPYC).", "r²SCAN+rVV10 force constants in VASP, 4 runs (98 to 101 atoms): 1,782 to 2,074 s each on 16 vCPUs (AMD EPYC, Intel Xeon).", "r²SCAN+rVV10 elastic constants in VASP, with no result: 5,589 s on 16 vCPUs (AMD EPYC).", "HSE06 levels in VASP, 4 runs (98 to 101 atoms): 227 to 470 s each on 16 vCPUs (AMD EPYC, Intel Xeon).", "r²SCAN optical spectrum in VASP, 4 runs (98 to 101 atoms): 1,159 to 2,442 s each on 16 vCPUs (AMD EPYC, Intel Xeon).", "r²SCAN+rVV10 elastic constants in VASP, 5 runs (98 to 101 atoms): 2,121 to 10,760 s each on 16 vCPUs (AMD EPYC, Intel Xeon)."]}